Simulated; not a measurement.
{"formula": "TiRhAs", "space_group": "P-62m", "property": "optical response and colour of a metal", "method": {"name": "r²SCAN", "program": "dft", "known_error": "In our tests on 21 metals, its reflectance near 633 nm missed the measured one by 4 percentage points in the median, but by 19 to 28 in copper, TiN and AuAl₂, and in an earlier test by 38 in VN."}, "notes": ["The spectrum is that of independent particles, without local fields or spin–orbit coupling. The free electrons' damping isn't calculated, but taken as 0.1 eV. The transitions between bands are smeared by 0.1 eV, and their lifetimes, which would smooth peaks and dips, are left out.", "A reflectance is a flat surface's at normal incidence, and the colour is that of its mirror reflection in daylight. They and ε are means over polarisations. The film is free-standing and has that mean ε, and the sunlight is AM1.5G. The sphere is far smaller than the wavelength, and a value for a range is a mean over photon energy.", "The lowest plasmon is taken as the first energy at which ε₁ rises through zero with an ε₂ under 2, or under 5 if that zero is sharp. The strongest peak of energy loss can lie far higher. Over 8 eV ε₁ often grazes zero, so the plasmon can be many eV wide, and another zero could have counted. Its energy hasn't been tested against measurement."], "values": {"unscreened_plasma_energy_of_free_electrons_eV": 1.66, "least_unscreened_plasma_energy_over_polarisations_eV": 1.55, "polarisation_of_plasmon_and_onset": "along c", "lowest_plasmon_eV": 21.07, "interband_onset_eV": null, "reflectance_percent": {"450 nm": 49, "550 nm": 51, "633 nm": 49, "650 nm": 48}, "permittivity_at_633_nm": {"ε1": 7.8, "ε2": 19}, "interband_ε2": {"0.5 eV": 60, "0.75 eV": 49, "1 eV": 36, "1.25 eV": 32, "1.5 eV": 30, "2 eV": 20, "3 eV": 17, "5 eV": 7.9}, "colour_CIELAB": {"L*": 76, "a*": -1, "b*": 1, "C*": 1}, "sunlight_absorbed_by_an_opaque_piece_percent": 45, "daylight_through_a_10_nm_film_percent": 22, "width_of_hyperbolic_range_eV": 0.0, "absorption_of_a_small_sphere_in_water_um2_per_um3": {"400 to 700 nm": 12, "700 to 1350 nm": 4.7}, "mean_interband_ε2_from_800_to_2500_nm": 42}, "structure": {"cell": {"a": 6.467, "c": 3.73}, "sites": [["Ti", "3f", 0.4106, 0, 0], ["Rh", "3g", 0.7401, 0, 0.5], ["As", "1a", 0, 0, 0], ["As", "2d", "1/3", "2/3", 0.5]], "relaxed_in": "r²SCAN", "starting_structure": "a calculated one from the Open Quantum Materials Database"}, "ground_state": {"method": "r²SCAN", "program": "dft", "energy_above_hull_meV_per_atom": 99, "magnetic_order": "none"}, "notes_on_the_results": {"notes": ["The free electrons' plasma energy is 1.66 eV (1.6 across c and 1.8 along c). The plasmon is given for light polarised along c, where the crystal conducts best. That polarisation's ε₁ first rises through zero at 0.24 eV, but with an ε₂ of 57 that is too damped to count as a plasmon. The lowest zero that is sharp, or has little loss, is the plasmon at 21.07 eV.", "For light polarised along c, the ε₂ of the transitions between bands is already over 1 at 0.3 eV, the lowest energy that is looked at, so no onset is given. A clear window, in which it stays under 1 just above the plasmon, is looked for only where the plasmon lies under 5 eV.", "The absorption of a small sphere of it in water has no strong, clear peak between 0.5 and 5 eV, but rises to 52 μm² per μm³ by 5 eV. The sphere's plasmon needs ε₁ near −3.5 and a small ε₂.", "From 2.83 eV to 3.74 eV, ε₁ is negative for one polarisation and positive for another, and that is the widest of several such stretches. But to count as hyperbolic it has to be larger in size than ε₂ in both, and no such range is 0.05 eV wide. Within that stretch it comes nearest at 3.36 eV, where ε is −2.7 + 13i across c and 5.3 + 16i along c.", "The remaining notes are on the crystal's structure and ground state.", "The crystal lies 99 meV per atom above another structure of this formula, one from OQMD in space group F-43m.", "Another structure of this formula, a measured one (COD 1008991) in space group Pnma, lies 46 meV per atom below the crystal."]}, "run_times": {"this_property": ["r²SCAN single point with independent-particle optics (9 atoms, 588 k-points, 139 bands, k·p interpolation between the k-points): 4.7 min on 4 vCPUs (Intel Xeon)."]}}